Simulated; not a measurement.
{"title": "Co-reactant's ligand exchange, on α-cristobalite SiO₂(101) with 4.9 single silanols per nm²: first Mn(iPr-amd)₂ binds at O–H and loses iPr-amd as HiPr-amd; and in this step H₂O replaces the grafted group's iPr-amd with OH, releasing HiPr-amd, helped by one H₂O from the gas, which passes the proton on", "sort": "co-reactant's ligand exchange", "process": "Steps of this sort occur in a co-reactant's half-cycle of atomic layer deposition. These molecules and this surface are one of many combinations that were calculated for comparison, and need not be a working process.", "equation": "O–Mn(iPr-amd)* + H₂O + H₂O → O–Mn(OH)* + HiPr-amd + H₂O", "notation": "A star marks what is bound to the surface. The atoms before a grafted atom count the surface's hydrogens that its ligands have taken, and it may be bonded to more. iPr-amd is N,N'-diisopropylacetamidinato. Energies from the gas include the helping molecule's own adsorption.", "surface": "α-cristobalite SiO₂(101) with 4.9 single silanols per nm², carrying the product of O–H* + Mn(iPr-amd)₂ → O–Mn(iPr-amd)* + HiPr-amd. Its Mn atom is bonded to one O and one OH of the face's own", "molecules": ["Mn(iPr-amd)₂, bis(N,N'-diisopropylacetamidinato)manganese", "H₂O, water", "HiPr-amd, N,N'-diisopropylacetamidine"], "series": [{"series": "on α-cristobalite SiO₂(101) with 4.9 single silanols per nm²: first M(iPr-amd)₂ binds at O–H and loses iPr-amd as HiPr-amd; and in this step H₂O replaces the grafted group's iPr-amd with OH, releasing HiPr-amd, helped by one H₂O from the gas, which passes the proton on", "what_changes": "the central atom M", "here": "Mn"}, {"series": "on α-cristobalite SiO₂(101) with 4.9 single silanols per nm²: first MnL₂ binds at O–H and loses L as HL; and in this step H₂O replaces the grafted group's L with OH, releasing HL, helped by one H₂O from the gas, which passes the proton on", "what_changes": "the ligand L", "here": "iPr-amd"}, {"series": "on α-cristobalite SiO₂(101) with 4.9 single silanols per nm²: first Mn(iPr-amd)₂ binds at O–H and loses iPr-amd as HiPr-amd; and in this step H₂O replaces the grafted group's iPr-amd with OH, releasing HiPr-amd, with or without a helper, whose own adsorption counts in energies from the gas", "what_changes": "the helping molecule", "here": "one H₂O from the gas, which passes the proton on"}], "method": {"slab": "The slab was cut from the bulk crystal, with two sheets of tetrahedra. Its lowest layers are held at the bulk's places, and their cut bonds are capped with H. Its top was annealed with the learned potential PET-MAD-S 1.6, and r²SCAN+rVV10 then chose among several forms. The cell has r²SCAN+rVV10's own lattice constants. For this record DFT relaxed all but the 40 held atoms of the slab's 139 (MnSi₃₂C₈H₃₂N₂O₆₄), in a periodic cell of 12.86 by 12.86 Å at 99° (1.63 nm²) that is 27.5 Å high.", "dft": "Plane-wave PAW DFT in our DFT code, with a cutoff of 540 eV (around which the plane waves fade out), the Γ point alone, Gaussian smearing of 0.01 eV and a dipole correction. Each gas is one molecule in a box, at the same cutoff. Structures were converged on r²SCAN+rVV10's own forces, to 0.03 eV/Å unless a doubt says otherwise, by our optimiser, in which a learned potential only chooses the next point. Each energy is then a single point with a search for lower electronic states, magnetic ones included. The values in HSE06-D3(BJ), rev-vdW-DF2, RPBE and ωB97M-V are such single points on r²SCAN+rVV10's structures, and not those methods' own minima or saddles. RPBE has no dispersion term, so can put a state that dispersion binds, as it does a large adsorbed molecule, far too high.", "search": "Paths were searched with the potential PET-MAD (PET-MAD-S 1.6, learned from r²SCAN without spin), with D3(BJ) added. From 2 choices of reacting atoms it relaxed 283 poses with the bonds half made, tried to climb from 34 of them to saddles, and drove the bonds from 20 other starts, and found 45 paths, repeats included. A second learned potential made 168 further searches for saddles and relaxed 200 poses of the adsorbed gas. 12 of the lowest paths were then tried in DFT. The record gives one that runs downhill from the gas if there is one, and otherwise the lowest, preferring those without side reactions. Each saddle has a negative curvature in DFT, and was followed down on both sides. A lower path, or another reaction altogether, may exist. Any barrier between the gas and the path's start wasn't searched for in DFT.", "zero_point_terms": "They are harmonic, from the vibrations of 17 atoms at and around the reacting bonds, with all the others held. Each is for r²SCAN+rVV10's own states, and needn't suit a method whose value is between others. None is given for a value whose free molecule isn't wholly among those atoms.", "warnings": "The optimiser's points go through the program's interface for dynamics, which can warn of a trajectory's energy whenever the search jumps to an unrelated structure. A real change of electronic state at a given structure shows against its single point, and is then listed as a doubt."}, "known_errors": ["This sort of step missed our check against measurements. Against 4 measured apparent activation energies, of silanes with silica's OH and of water with Al–CH₃, with zero-point terms added, r²SCAN+rVV10 was off by 0.27 eV on average (31% of their mean size), and too low in 2. On the same structures the error was 0.26 eV (30%) in HSE06-D3(BJ), 0.28 eV (33%) in rev-vdW-DF2, 0.48 eV (56%) in RPBE. Of 5 differences over 0.3 eV between those cases, r²SCAN+rVV10 had the right sign in 3, and was off by 0.45 eV (55%) on average. One reference was measured in supercritical CO₂, and one is our slope through two measured rates. No barrier of a metal precursor, or on a nitride, was checked. As a rough test of energies, one molecule's ligand exchanges in r²SCAN+rVV10 released this share of a whole cycle's measured heat, which includes the film's condensation: 72% for Al₂O₃.", "In 97 random steps of this kind, searched with one potential, a second search with twice the tries found a path more than 0.1 eV lower, or one with no barrier, in 16, where barriers averaged 0.9 eV. Three slower ones hadn't ended, and neither search can find a mechanism that wasn't among its routes.", "On our structures, mostly of non-metals, VASP's single points repeated 133 of r²SCAN+rVV10's barriers to 0.008 eV on average (1% of their mean size), and 159 reaction energies to 0.012 eV (1%). A finer k-mesh moved such values by under 0.01 eV on average (under 1%), and by 0.17 eV at most.", "Energies are electronic ones, extrapolated to no smearing, with no zero-point, thermal or entropy terms and no spin–orbit coupling. They hold for this slab and coverage, and the slab's size wasn't varied for this case."], "doubts": ["Some of these results are doubtful; see the notes after them."], "reacting_bonds": {"site_and_mechanism": "at the grafted Mn, with H₂O passing the proton on", "bonds_to_form": ["H141–O143", "H144–N116", "Mn112–O140"], "bonds_to_break": ["O143–H144", "O140–H141"], "bonds_free_to_break_or_stay": ["Mn112–N116", "Mn112–N119"]}, "outcome": "Two saddles were found on the path. The path's largest rise is from the adsorbed complex to the products apart.", "values": [{"quantity": "barrier", "definition": "The energy of saddle 1 less that of the adsorbed complex. It's the path's largest rise from a minimum to a later saddle. The path itself starts 0.05 eV above the latter, and no barrier between those two was calculated.", "eV": {"r²SCAN+rVV10": 0.36, "HSE06-D3(BJ)": 0.4, "rev-vdW-DF2": 0.32, "RPBE": 0.27, "ωB97M-V": 0.49}, "agreement": "The slab's 4 methods with dispersion span 0.17 eV, or 47% of r²SCAN+rVV10's value.", "zero_point_term_to_add_eV": {"r²SCAN+rVV10": -0.1}}, {"quantity": "saddle's energy from the gas", "definition": "The energy of saddle 1 less that of the reactants apart. It's negative where the saddle lies below the gas's level.", "eV": {"r²SCAN+rVV10": -1.02, "HSE06-D3(BJ)": -0.84, "rev-vdW-DF2": -0.82, "RPBE": -0.15, "ωB97M-V": -0.88}, "agreement": "The slab's 4 methods with dispersion agree on the sign, and span 0.20 eV, or 20% of r²SCAN+rVV10's value. RPBE, without dispersion, has the same sign as r²SCAN+rVV10.", "zero_point_term_to_add_eV": {"r²SCAN+rVV10": 0.1}}, {"quantity": "reverse barrier", "definition": "The energy of saddle 1 less that of the path's end. It's the largest such rise on the way back from the path's end.", "eV": {"r²SCAN+rVV10": 0.28, "HSE06-D3(BJ)": 0.33, "rev-vdW-DF2": 0.31, "RPBE": 0.32, "ωB97M-V": 0.39}, "agreement": "The slab's 4 methods with dispersion span 0.11 eV, or 39% of r²SCAN+rVV10's value.", "zero_point_term_to_add_eV": {"r²SCAN+rVV10": -0.13}}, {"quantity": "largest rise", "definition": "Each method's own largest rise from one state to a later one, between the reactants and the products, among the states that it calculated. In r²SCAN+rVV10 it's from the adsorbed complex to the products apart.", "eV": {"r²SCAN+rVV10": 2.2, "HSE06-D3(BJ)": 2.19, "rev-vdW-DF2": 1.88, "RPBE": 0.48, "ωB97M-V": 2.25}, "agreement": "The slab's 4 methods with dispersion span 0.37 eV, or 17% of r²SCAN+rVV10's value."}, {"quantity": "adsorption energy", "definition": "The energy of the adsorbed complex less that of the reactants apart. It's negative where the gas binds, before it reacts. Only places near the reacting sites were searched.", "eV": {"r²SCAN+rVV10": -1.38, "HSE06-D3(BJ)": -1.25, "rev-vdW-DF2": -1.14, "RPBE": -0.42, "ωB97M-V": -1.38}, "agreement": "The slab's 4 methods with dispersion agree on the sign, and span 0.24 eV, or 17% of r²SCAN+rVV10's value. RPBE, without dispersion, has the same sign as r²SCAN+rVV10.", "zero_point_term_to_add_eV": {"r²SCAN+rVV10": 0.2}}, {"quantity": "reaction energy", "definition": "The energy of the products apart less that of the reactants apart. It's negative where the step releases energy. The surface after was relaxed from this path's end, and may not be in its lowest form.", "eV": {"r²SCAN+rVV10": 0.82, "HSE06-D3(BJ)": 0.94, "rev-vdW-DF2": 0.74, "RPBE": 0.01, "ωB97M-V": 0.88}, "agreement": "The slab's 4 methods with dispersion agree on the sign, and span 0.20 eV, or 24% of r²SCAN+rVV10's value."}, {"quantity": "reaction energy to the lowest product found", "definition": "The same equation's energy, to the lowest product of a separate search over sites and conformers, which a learned potential proposed and DFT relaxed. No path to that product was calculated. This case's series take this value. Its route or site, before it relaxed: at the grafted Mn, with H₂O passing the proton on. In it Mn112 is bonded to O140, O105 and O97; O140 is bonded to H142 and Mn112.", "eV": {"r²SCAN+rVV10": 0.5, "HSE06-D3(BJ)": 0.58, "rev-vdW-DF2": 0.42, "RPBE": -0.26, "ωB97M-V": 0.55}, "agreement": "The slab's 4 methods with dispersion agree on the sign, and span 0.16 eV, or 32% of r²SCAN+rVV10's value. RPBE, without dispersion, has the opposite sign to r²SCAN+rVV10."}, {"quantity": "reaction energy before anything leaves", "definition": "The energy of the path's end less that of the reactants apart.", "eV": {"r²SCAN+rVV10": -1.3, "HSE06-D3(BJ)": -1.17, "rev-vdW-DF2": -1.13, "RPBE": -0.47, "ωB97M-V": -1.27}, "agreement": "The slab's 4 methods with dispersion agree on the sign, and span 0.17 eV, or 13% of r²SCAN+rVV10's value. RPBE, without dispersion, has the same sign as r²SCAN+rVV10.", "zero_point_term_to_add_eV": {"r²SCAN+rVV10": 0.23}}, {"quantity": "desorption energy of what leaves", "definition": "The energy of the products apart less that of the path's end. It includes the surface's relaxation afterwards, and no barrier to it was searched for.", "eV": {"r²SCAN+rVV10": 2.12, "HSE06-D3(BJ)": 2.11, "rev-vdW-DF2": 1.87, "RPBE": 0.48, "ωB97M-V": 2.15}, "agreement": "The slab's 4 methods with dispersion agree on the sign, and span 0.28 eV, or 13% of r²SCAN+rVV10's value. RPBE, without dispersion, has the same sign as r²SCAN+rVV10."}], "rate_constants": {"about": "log₁₀ of rates in s⁻¹ over one saddle at one site, by harmonic transition-state theory. Each takes its method's energies, and r²SCAN+rVV10's quantum vibrations of the atoms that the zero-point terms cover, with those under 50 cm⁻¹ raised to that. The spread is that of the methods with dispersion. It isn't the whole error, since tunnelling, other paths, anharmonic motion and the other atoms' entropy are left out. None is given where a barrier is too low for the theory, or from a molecule that the method binds by under 3kT. They haven't been checked against measurements, and aren't rates of growth or etching.", "tables": [{"of": "From the adsorbed complex over saddle 1. The molecule can desorb instead, so this doesn't rank gases by how readily they react. The products lie above this saddle, so the whole step can be far slower.", "rates": [{"celsius": 100, "log10_per_second": {"r²SCAN+rVV10": 8.7, "HSE06-D3(BJ)": 8.2, "rev-vdW-DF2": 9.3, "RPBE": 10.0, "ωB97M-V": 7.0}, "spread_in_decades": 2.3}, {"celsius": 200, "log10_per_second": {"r²SCAN+rVV10": 9.4, "HSE06-D3(BJ)": 9.0, "rev-vdW-DF2": 9.9, "RPBE": 10.5, "ωB97M-V": 8.1}, "spread_in_decades": 1.8}, {"celsius": 300, "log10_per_second": {"r²SCAN+rVV10": 9.9, "HSE06-D3(BJ)": 9.6, "rev-vdW-DF2": 10.3, "RPBE": 10.8, "ωB97M-V": 8.8}, "spread_in_decades": 1.5}, {"celsius": 400, "log10_per_second": {"r²SCAN+rVV10": 10.2, "HSE06-D3(BJ)": 9.9, "rev-vdW-DF2": 10.6, "RPBE": 11.0, "ωB97M-V": 9.3}, "spread_in_decades": 1.3}]}, {"of": "Backwards from the path's end over saddle 1. The molecule can desorb instead, so this doesn't rank gases by how readily they react.", "rates": [{"celsius": 100, "log10_per_second": {"r²SCAN+rVV10": 10.3, "HSE06-D3(BJ)": 9.6, "rev-vdW-DF2": 9.9, "RPBE": 9.8, "ωB97M-V": 8.8}, "spread_in_decades": 1.5}, {"celsius": 200, "log10_per_second": {"r²SCAN+rVV10": 10.7, "HSE06-D3(BJ)": 10.3, "rev-vdW-DF2": 10.5, "RPBE": 10.4, "ωB97M-V": 9.6}, "spread_in_decades": 1.1}, {"celsius": 300, "log10_per_second": {"r²SCAN+rVV10": 11.1, "HSE06-D3(BJ)": 10.7, "rev-vdW-DF2": 10.8, "RPBE": 10.8, "ωB97M-V": 10.1}, "spread_in_decades": 1.0}, {"celsius": 400, "log10_per_second": {"r²SCAN+rVV10": 11.3, "HSE06-D3(BJ)": 11.0, "rev-vdW-DF2": 11.1, "RPBE": 11.0, "ωB97M-V": 10.5}, "spread_in_decades": 0.8}]}]}, "notes": ["Where two minima follow each other on the path, the saddle between them wasn't located. They can differ in conformation or in bonding.", "The first path began above the adsorbed complex, and had its top at -0.83 eV from the reactants apart in r²SCAN+rVV10. So the potential also drove the step's bonds from that complex, and DFT tried the lowest of those paths. This record gives the second path. The first's last energy is +0.68 eV."], "states": {"about": "All of these are r²SCAN+rVV10's, unless a key names another method. An atom's number is its place in the cell, and a bonded neighbour is any atom within about 1.3 times the sum of the covalent radii, which at a saddle can be a mere contact. Energies count from the surface before the step, with any arriving gas far away. An imaginary wavenumber is from DFT's curvature along a direction that the optimiser's model gave, so its size is a lower limit. Stiff vibrations are the harmonic ones above 1300 cm⁻¹, of the atoms around the reacting bonds alone. Atoms' moments are Hirshfeld's. A slab's gap and edges are those of the whole thin slab at its k-points, surface states and underside included, so they aren't the material's own. Where a molecule has no bound empty level, its LUMO is a state of its box. The dipole is the whole cell's, and is positive where its positive end is on top.", "in_order": [{"state": "the surface before the step", "is": "a minimum", "lengths_Å": {"Mn112–N116": 2.12, "Mn112–N119": 2.11}, "stiff_vibrations_per_cm": [1327, 1339, 1418, 1496, 2941, 2987, 3758], "bonded_neighbours_Å": {"Mn112": "O105 1.93, O98 2.24, N119 2.11, N116 2.12", "N116": "C117 1.35, C114 1.47, Mn112 2.12", "N119": "C117 1.32, C120 1.46, Mn112 2.11"}, "bader_charges_e": {"Mn112": 1.44, "N116": -1.3, "N119": -1.33}, "moments_muB": {"cell": 5.0, "Mn112": 4.6}, "gap_eV": {"r²SCAN+rVV10": 3.19, "HSE06-D3(BJ)": 4.58}, "band_edges_from_the_vacuum_eV": {"r²SCAN+rVV10": {"highest_filled": -4.6, "lowest_empty": -1.41}, "HSE06-D3(BJ)": {"highest_filled": -5.56, "lowest_empty": -0.98}}, "dipole_e_Å": 0.64}, {"state": "the first arriving gas", "is": "a molecule of H₂O", "lengths_Å": {"O140–H141": 0.96}, "stiff_vibrations_per_cm": [1642, 3811, 3913], "bonded_neighbours_Å": {"O140": "H141 0.96, H142 0.96", "H141": "O140 0.96"}, "bader_charges_e": {"O140": -1.13, "H141": 0.57}, "homo_lumo_gap_eV": {"r²SCAN+rVV10": 7.22, "HSE06-D3(BJ)": 7.97}}, {"state": "the second arriving gas", "is": "a molecule of H₂O", "lengths_Å": {"O143–H144": 0.96}, "stiff_vibrations_per_cm": [1642, 3811, 3913], "bonded_neighbours_Å": {"O143": "H144 0.96, H145 0.96", "H144": "O143 0.96"}, "bader_charges_e": {"O143": -1.13, "H144": 0.57}, "homo_lumo_gap_eV": {"r²SCAN+rVV10": 7.22, "HSE06-D3(BJ)": 7.97}}, {"state": "the adsorbed complex", "is": "a minimum off the path, the lowest that was found with the gas whole, which may lie at another site", "energy_eV": -1.38, "lengths_Å": {"H141–O143": 2.98, "O143–H144": 0.96, "O140–H141": 0.98, "O143–Mn112": 2.3, "O140–Mn112": 2.33}, "bonded_neighbours_Å": {"Mn112": "O105 2.02, O143 2.30, N119 2.14, N116 2.27", "O140": "H142 0.96, H141 0.98", "H141": "O140 0.98", "O143": "H144 0.96, H145 0.98, Mn112 2.30", "H144": "O143 0.96"}, "bader_charges_e": {"Mn112": 1.51, "O140": -1.2, "H141": 0.62, "O143": -1.23, "H144": 0.59, "sum over the atoms from the gas": 0.01}, "moments_muB": {"cell": 5.0, "Mn112": 4.58}, "gap_eV": {"r²SCAN+rVV10": 2.71, "HSE06-D3(BJ)": 3.92}, "dipole_e_Å": 0.47, "other_bonds_since_the_reactants": "Mn112–O143 formed"}, {"state": "the path's start", "is": "a minimum", "energy_eV": -1.33, "lengths_Å": {"H141–O143": 2.84, "H144–N116": 3.19, "Mn112–O140": 2.25, "O143–H144": 0.96, "O140–H141": 0.96, "Mn112–N116": 2.34, "Mn112–N119": 2.12}}, {"state": "saddle 1", "is": "a saddle", "energy_eV": -1.02, "lengths_Å": {"H141–O143": 3.15, "H144–N116": 1.26, "Mn112–O140": 2.18, "O143–H144": 1.25, "O140–H141": 0.96, "Mn112–N116": 2.82, "Mn112–N119": 2.12}, "angles_deg": {"H144–O143–H141": 136, "O140–H141–O143": 86, "O143–H144–N116": 167, "Mn112–N116–H144": 51, "H141–O140–Mn112": 113, "N116–Mn112–O140": 154, "N119–Mn112–O140": 125}, "imaginary_wavenumber_per_cm": 697, "bonded_neighbours_Å": {"Mn112": "O105 1.97, O143 2.10, O140 2.18, N119 2.12", "N116": "H144 1.26, C117 1.33, C114 1.45", "N119": "C117 1.33, C120 1.47, Mn112 2.12", "O140": "H141 0.96, H142 0.98, Mn112 2.18", "H141": "O140 0.96", "O143": "H145 0.96, H144 1.25, Mn112 2.10", "H144": "O143 1.25, N116 1.26"}, "bader_charges_e": {"Mn112": 1.5, "N116": -1.3, "N119": -1.28, "O140": -1.22, "H141": 0.59, "O143": -1.24, "H144": 0.56}, "moments_muB": {"cell": 5.0, "Mn112": 4.56}, "gap_eV": {"r²SCAN+rVV10": 2.85, "HSE06-D3(BJ)": 4.12}, "dipole_e_Å": 0.36}, {"state": "intermediate 1", "is": "a minimum", "energy_eV": -1.11, "lengths_Å": {"H141–O143": 2.01, "H144–N116": 1.05, "Mn112–O140": 2.2, "O143–H144": 1.75, "O140–H141": 0.98, "Mn112–N116": 2.88, "Mn112–N119": 2.17}, "other_bonds_since_the_reactants": "Mn112–O143 formed"}, {"state": "intermediate 2", "is": "a minimum", "energy_eV": -1.33, "lengths_Å": {"H141–O143": 1.79, "H144–N116": 1.03, "Mn112–O140": 2.24, "O143–H144": 3.77, "O140–H141": 0.99, "Mn112–N116": 3.19, "Mn112–N119": 2.2}, "other_bonds_since_the_reactants": "Mn112–O143 formed"}, {"state": "saddle 2", "is": "a saddle", "energy_eV": -1.18, "lengths_Å": {"H141–O143": 1.22, "H144–N116": 1.03, "Mn112–O140": 2.07, "O143–H144": 3.74, "O140–H141": 1.23, "Mn112–N116": 3.2, "Mn112–N119": 2.18}, "angles_deg": {"H144–O143–H141": 109, "O140–H141–O143": 151, "O143–H144–N116": 108, "Mn112–N116–H144": 43, "H141–O140–Mn112": 72, "N116–Mn112–O140": 166, "N119–Mn112–O140": 126}, "imaginary_wavenumber_per_cm": 686, "bonded_neighbours_Å": {"Mn112": "O105 2.00, O140 2.07, O143 2.16, N119 2.18", "N116": "H144 1.03, C117 1.36, C114 1.48", "N119": "C117 1.30, C120 1.48, Mn112 2.18", "O140": "H142 0.96, H141 1.23, Mn112 2.07", "H141": "O143 1.22, O140 1.23", "O143": "H145 0.96, H141 1.22, Mn112 2.16", "H144": "N116 1.03"}, "bader_charges_e": {"Mn112": 1.51, "N116": -1.24, "N119": -1.3, "O140": -1.27, "H141": 0.61, "O143": -1.25, "H144": 0.45}, "moments_muB": {"cell": 5.0, "Mn112": 4.55}, "gap_eV": {"r²SCAN+rVV10": 3.0, "HSE06-D3(BJ)": 4.46}, "dipole_e_Å": 0.37}, {"state": "the path's end", "is": "a minimum", "energy_eV": -1.3, "lengths_Å": {"H141–O143": 1.0, "H144–N116": 1.03, "Mn112–O140": 1.94, "O143–H144": 3.42, "O140–H141": 1.72, "Mn112–N116": 3.19, "Mn112–N119": 2.18}, "bonded_neighbours_Å": {"Mn112": "O140 1.94, O105 2.01, N119 2.18", "N116": "H144 1.03, C117 1.36, C114 1.48", "N119": "C117 1.30, C120 1.48, Mn112 2.18", "O140": "H142 0.96, Mn112 1.94", "H141": "O143 1.00", "O143": "H145 0.96, H141 1.00", "H144": "N116 1.03"}, "bader_charges_e": {"Mn112": 1.49, "N116": -1.24, "N119": -1.3, "O140": -1.29, "H141": 0.62, "O143": -1.22, "H144": 0.46}, "moments_muB": {"cell": 5.0, "Mn112": 4.54, "O140": 0.11}, "gap_eV": {"r²SCAN+rVV10": 2.97, "HSE06-D3(BJ)": 4.32}, "dipole_e_Å": 0.37}, {"state": "the surface after the step", "is": "a minimum", "lengths_Å": {"Mn112–O140": 1.84}, "stiff_vibrations_per_cm": [3771, 3869], "bonded_neighbours_Å": {"Mn112": "O140 1.84, O105 1.91", "O140": "H142 0.96, Mn112 1.84"}, "bader_charges_e": {"Mn112": 1.46, "O140": -1.24}, "moments_muB": {"cell": 5.0, "Mn112": 4.63, "O140": 0.11}, "gap_eV": {"r²SCAN+rVV10": 3.36, "HSE06-D3(BJ)": 4.6}, "band_edges_from_the_vacuum_eV": {"r²SCAN+rVV10": {"highest_filled": -5.25, "lowest_empty": -1.89}, "HSE06-D3(BJ)": {"highest_filled": -6.22, "lowest_empty": -1.62}}, "dipole_e_Å": -0.01}, {"state": "the first leaving gas", "is": "a molecule of C₈H₁₈N₂", "lengths_Å": {"H144–N116": 1.01}, "stiff_vibrations_per_cm": [1349, 1366, 1513, 1669, 2943, 3055, 3608], "bonded_neighbours_Å": {"N116": "H144 1.01, C117 1.37, C114 1.46", "N119": "C117 1.28, C120 1.45", "H144": "N116 1.01"}, "bader_charges_e": {"N116": -1.21, "N119": -1.26, "H144": 0.38}, "homo_lumo_gap_eV": {"r²SCAN+rVV10": 4.92, "HSE06-D3(BJ)": 5.2}}, {"state": "the second leaving gas", "is": "a molecule of H₂O", "lengths_Å": {"H141–O143": 0.96}, "stiff_vibrations_per_cm": [1642, 3811, 3913], "bonded_neighbours_Å": {"H141": "O143 0.96", "O143": "H141 0.96, H145 0.96"}, "bader_charges_e": {"H141": 0.57, "O143": -1.13}, "homo_lumo_gap_eV": {"r²SCAN+rVV10": 7.22, "HSE06-D3(BJ)": 7.97}}]}, "structures": {"about": "Positions in Å of the reacting groups and the atoms that hold them, with the vacuum along +z. The slab is periodic in its plane, so two bonded atoms may be printed a cell apart. The minima and saddles are r²SCAN+rVV10's.", "the path's start": "O105 4.75 11.60 14.25; Mn112 3.04 11.66 15.34; C113 2.98 16.35 16.33; C114 3.66 14.98 16.42; C115 4.87 14.94 15.50; N116 2.77 13.87 16.07; C117 1.89 13.37 16.95; C118 1.43 14.12 18.18; N119 1.46 12.16 16.66; C120 0.28 11.56 17.26; C121 -0.98 12.00 16.52; C122 0.42 10.04 17.23; H123 2.08 16.41 16.93; H124 3.67 17.13 16.67; H125 2.72 16.57 15.29; H126 4.02 14.85 17.46; H127 5.40 14.00 15.57; H128 4.54 15.05 14.46; H129 5.56 15.76 15.72; H130 0.53 14.69 17.94; H131 1.19 13.44 18.99; H132 2.19 14.82 18.51; H133 0.18 11.87 18.31; H134 -1.88 11.59 16.98; H135 -1.07 13.09 16.51; H136 -0.95 11.66 15.48; H137 1.29 9.73 17.80; H138 0.54 9.70 16.20; H139 -0.46 9.56 17.66; O140 3.12 9.41 15.38; H141 3.29 9.05 16.26; H142 3.83 9.04 14.82; O143 4.89 11.33 16.84; H144 5.13 12.13 17.32; H145 5.31 11.43 15.95", "saddle 1": "O105 4.74 11.52 14.18; Mn112 3.35 11.31 15.56; C113 4.26 15.96 15.64; C114 4.60 15.06 16.82; C115 6.08 14.70 16.80; N116 3.85 13.82 16.76; C117 2.53 13.72 16.95; C118 1.74 14.85 17.55; N119 1.97 12.57 16.57; C120 0.64 12.20 17.07; C121 -0.51 12.76 16.23; C122 0.55 10.68 17.15; H123 3.21 16.27 15.65; H124 4.87 16.87 15.63; H125 4.45 15.43 14.70; H126 4.39 15.60 17.75; H127 6.34 14.06 17.64; H128 6.32 14.17 15.87; H129 6.69 15.60 16.84; H130 1.18 15.37 16.77; H131 1.02 14.47 18.27; H132 2.39 15.57 18.04; H133 0.52 12.58 18.09; H134 -1.47 12.56 16.74; H135 -0.41 13.83 16.08; H136 -0.55 12.27 15.25; H137 1.34 10.28 17.80; H138 0.67 10.23 16.16; H139 -0.41 10.36 17.55; O140 3.26 9.13 15.53; H141 3.47 8.74 16.39; H142 3.93 8.76 14.91; O143 4.74 11.53 17.12; H144 4.43 12.72 16.95; H145 5.61 11.42 16.72", "saddle 2": "O105 4.70 11.78 14.35; Mn112 3.27 10.90 15.43; C113 4.25 16.41 15.79; C114 4.57 15.08 16.44; C115 5.98 14.62 16.11; N116 3.62 14.03 15.99; C117 2.57 13.57 16.74; C118 2.03 14.50 17.78; N119 2.08 12.40 16.47; C120 0.85 11.97 17.17; C121 -0.39 12.46 16.42; C122 0.84 10.46 17.31; H123 3.22 16.73 15.98; H124 4.93 17.19 16.15; H125 4.38 16.33 14.71; H126 4.48 15.16 17.53; H127 6.21 13.67 16.59; H128 6.10 14.50 15.03; H129 6.70 15.37 16.45; H130 0.94 14.51 17.77; H131 2.34 14.16 18.78; H132 2.38 15.52 17.64; H133 0.84 12.40 18.18; H134 -1.29 12.23 17.00; H135 -0.36 13.54 16.25; H136 -0.48 11.95 15.46; H137 1.72 10.11 17.85; H138 0.82 9.97 16.33; H139 -0.05 10.14 17.86; O140 3.01 8.85 15.55; H141 3.68 9.20 16.51; H142 3.61 8.37 14.97; O143 4.16 10.07 17.22; H144 4.04 13.33 15.37; H145 5.12 9.99 17.24", "the path's end": "O105 4.70 11.77 14.34; Mn112 3.23 10.86 15.37; C113 4.27 16.34 15.76; C114 4.57 15.02 16.45; C115 5.99 14.55 16.16; N116 3.64 13.96 16.01; C117 2.58 13.52 16.74; C118 2.02 14.46 17.77; N119 2.09 12.34 16.49; C120 0.86 11.92 17.19; C121 -0.38 12.38 16.43; C122 0.86 10.41 17.36; H123 3.25 16.67 15.93; H124 4.95 17.12 16.11; H125 4.41 16.23 14.69; H126 4.46 15.13 17.53; H127 6.21 13.61 16.67; H128 6.14 14.40 15.09; H129 6.71 15.31 16.49; H130 0.94 14.46 17.75; H131 2.33 14.14 18.77; H132 2.36 15.47 17.62; H133 0.84 12.36 18.19; H134 -1.28 12.17 17.00; H135 -0.35 13.45 16.22; H136 -0.46 11.85 15.48; H137 1.74 10.07 17.92; H138 0.86 9.89 16.40; H139 -0.03 10.10 17.91; O140 3.18 8.97 15.78; H141 4.26 9.63 16.94; H142 3.70 8.41 15.19; O143 4.66 10.48 17.30; H144 4.06 13.26 15.39; H145 5.55 10.51 16.95"}, "notes_on_the_results": {"doubts": ["Another proposed path, which might be lower, came to nothing in DFT. It reacted in another way first.", "One of the potential's lowest adsorbed complexes reacted as DFT relaxed it, by this step or another, so there may be a way with no barrier, or a deeper well before the saddle."]}, "run_times": ["search for the lowest product with the learned potential PET-MAD and D3(BJ), 2 runs (145 to 167 atoms): 667 to 1,037 s each on 16 vCPUs (AMD EPYC, Intel Xeon).", "first guesses at the step's saddles with the learned potential PET-MAD and D3(BJ), 2 runs (145 to 167 atoms): 627 to 721 s each on 16 vCPUs (AMD EPYC, Intel Xeon).", "relaxations with a learned potential, and not DFT, 3 runs (114 to 145 atoms): 50 to 59 s each on one shared H100.", "checks of the proposed structures with the learned potential PET-MAD and D3(BJ), 3 runs (145 to 167 atoms): 230 to 947 s each on 8 vCPUs (AMD EPYC).", "r²SCAN+rVV10 relaxation in our DFT code, with the learned potential PET-MAD choosing the steps, 18 runs (112 to 145 atoms): 32 to 1,097 s each on 16 vCPUs (AMD EPYC, Intel Xeon).", "r²SCAN+rVV10 single point in our DFT code, with a search for lower electronic states, 27 runs (112 to 145 atoms): 43 to 502 s each on 16 vCPUs (AMD EPYC, AMD EPYC 9755, Intel Xeon, Intel Xeon 6975P-C, Intel Xeon Platinum 8259CL).", "r²SCAN+rVV10 relaxation of a molecule in our DFT code, with the learned potential PET-MAD choosing the steps (55 atoms): 225 s on 16 vCPUs (AMD EPYC).", "r²SCAN+rVV10 single point of a molecule in our DFT code, with a search for lower electronic states (55 atoms): 365 s on 16 vCPUs (Intel Xeon).", "search for the step's paths with the learned potential PET-MAD and D3(BJ) (145 atoms): 8,209 s on 16 vCPUs (Intel Xeon).", "searches for saddles and their ends with a learned potential, and not DFT, 3 runs (145 atoms): 18 to 264 s each on one shared H100.", "turning groups about their bonds, with no energies: 4 s on 4 vCPUs (AMD EPYC).", "r²SCAN+rVV10 relaxation of a molecule in our DFT code, with the learned potential PET-MAD choosing the steps, 7 runs (3 to 28 atoms): 12 to 145 s each on 8 vCPUs (AMD EPYC, AMD EPYC 9755, Intel Xeon).", "r²SCAN+rVV10 single point of a molecule in our DFT code, with a search for lower electronic states, 7 runs (3 to 28 atoms): 13 to 89 s each on 8 vCPUs (AMD EPYC, AMD EPYC 9755, Intel Xeon).", "r²SCAN+rVV10 search for saddles and their ends in our DFT code, with the learned potential PET-MAD choosing the steps, 2 runs (145 atoms): 3,636 to 12,420 s each on 16 vCPUs (AMD EPYC, Intel Xeon 6975P-C).", "rev-vdW-DF2 single point in our DFT code, with a search for lower electronic states, 2 runs (114 to 139 atoms): 53 to 190 s each on 16 vCPUs (AMD EPYC, Intel Xeon).", "RPBE single point in our DFT code, with a search for lower electronic states, 2 runs (114 to 139 atoms): 102 to 131 s each on 16 vCPUs (AMD EPYC, Intel Xeon).", "HSE06-D3(BJ) single point in our DFT code, with a search for lower electronic states, 2 runs (114 to 139 atoms): 23 to 25 s each on one H100.", "ωB97M-V single point in our DFT code, with a search for lower electronic states, 2 runs (114 to 139 atoms): 45 to 47 s each on one H100.", "rev-vdW-DF2 single point of a molecule in our DFT code, with a search for lower electronic states, 5 runs (3 to 28 atoms): 11 to 62 s each on 8 vCPUs (AMD EPYC, AMD EPYC 9755, Intel Xeon).", "RPBE single point of a molecule in our DFT code, with a search for lower electronic states, 5 runs (3 to 28 atoms): 6 to 24 s each on 8 vCPUs (AMD EPYC, AMD EPYC 9755, Intel Xeon).", "HSE06-D3(BJ) single point of a molecule in our DFT code, with a search for lower electronic states, 3 runs (3 atoms): 10 to 32 s each on 8 vCPUs (AMD EPYC).", "ωB97M-V single point of a molecule in our DFT code, with a search for lower electronic states, 3 runs (3 atoms): 34 to 71 s each on 8 vCPUs (AMD EPYC, Intel Xeon).", "HSE06-D3(BJ) single point of a molecule in our DFT code, with a search for lower electronic states, 2 runs (28 atoms): 15 to 18 s each on one H100.", "ωB97M-V single point of a molecule in our DFT code, with a search for lower electronic states, 2 runs (28 atoms): 17 to 21 s each on one H100.", "rev-vdW-DF2 single points on 4 structures in our DFT code, with a search for lower electronic states (145 atoms): 736 s on 16 vCPUs (Intel Xeon).", "RPBE single points on 4 structures in our DFT code, with a search for lower electronic states (145 atoms): 329 s on 16 vCPUs (Intel Xeon).", "HSE06-D3(BJ) single points on 4 structures in our DFT code, with a search for lower electronic states (145 atoms): 67 s on one H100.", "ωB97M-V single points on 4 structures in our DFT code, with a search for lower electronic states (145 atoms): 170 s on one H100.", "r²SCAN+rVV10 force constants by finite differences in our DFT code, 9 runs (114 to 145 atoms): 1,041 to 3,178 s each on 16 vCPUs (AMD EPYC, AMD EPYC 9755, Intel Xeon, Intel Xeon 6975P-C).", "r²SCAN+rVV10 force constants by finite differences in our DFT code, 5 runs (3 to 28 atoms): 32 to 804 s each on 8 vCPUs (AMD EPYC, AMD EPYC 9755, Intel Xeon).", "search for paths from the adsorbed complex with the learned potential PET-MAD and D3(BJ) (145 atoms): 3,053 s on 8 vCPUs (AMD EPYC).", "r²SCAN+rVV10 search for a saddle in our DFT code, with the learned potential PET-MAD choosing the steps, 2 runs (145 atoms): 387 to 463 s each on 16 vCPUs (AMD EPYC).", "rev-vdW-DF2 single points on 5 structures in our DFT code, with a search for lower electronic states (145 atoms): 949 s on 16 vCPUs (Intel Xeon).", "RPBE single points on 5 structures in our DFT code, with a search for lower electronic states (145 atoms): 258 s on 16 vCPUs (AMD EPYC).", "HSE06-D3(BJ) single points on 5 structures in our DFT code, with a search for lower electronic states (145 atoms): 101 s on one H100.", "ωB97M-V single points on 5 structures in our DFT code, with a search for lower electronic states (145 atoms): 201 s on one H100."]}